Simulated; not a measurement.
{"formula": "AuIn2PuO8", "space_group": "C2/m", "property": "relaxed structure and formation energy", "method": {"name": "r²SCAN", "program": "dft", "known_error": "On compounds of Pa to Cm in our tests, with or without rVV10, it missed over 50 measured formation enthalpies by 0.07 to 0.08 eV per atom and 147 volumes by 2.2% on average."}, "notes": ["A learned potential took the relaxation's first steps, and DFT finished it. No distortion of lower symmetry was looked for, except any that an order of spins or orbitals brings, so the crystal may be unstable against one.", "The values with spin–orbit coupling rest on a further run, with no atom moved and the spins started along c. All the others leave it out. With Pa to Cm we haven't tested the coupling's effect on the formation energy against measurement, and it can differ much between functionals and between programs.", "The hull is built from a list of measured and predicted phases of these elements, in the same method. Most of those were relaxed by a learned potential and then loosely by DFT, which in a few left the potential's cell as it was.", "In our tests the cohesive energies of 22 transition metals missed by 0.4 eV per atom on average, and a compound carries its elements' errors in proportion.", "In our tests the cohesive energies of Th to Cm missed by up to 1 eV per atom.", "The density takes Pu's mass number as 244.", "A label such as O1 counts that element's sites, in the structure's order.", "Our list of phases has no other structure of this formula, so none was compared.", "A partly filled 5f shell has several states in r²SCAN, and a calculation can end in one that is up to 0.1 eV per atom above the lowest, with another gap and another ranking of the magnetic orders.", "The moments on plutonium are the spins alone, without the orbital moment, which opposes the spin and is usually as large or larger. The real moments on plutonium, and their order, may be quite different, or they may vanish.", "Plutonium has no stable isotope, so this crystal is radioactive.", "Its gap is called direct or indirect in the zone of the magnetic cell, which is twice as large as the crystal's primitive cell and folds its bands. r²SCAN puts the filled 5f levels of plutonium too high and the empty ones too low, so the real gap may be much wider than r²SCAN's, as it was by 1.5 to 2 eV in our tests of three dioxides.", "r²SCAN can choose the wrong magnetic order, or give one to a crystal that really has none."], "structure": {"cell": {"a": 7.199, "b": 6.665, "c": 6.76, "beta": 97.07}, "sites": [["Au", "2a", 0, 0, 0], ["In", "4i", 0.4684, 0, 0.2383], ["Pu", "2c", 0, 0, 0.5], ["O", "4g", 0, 0.3008, 0], ["O", "4h", 0, 0.3027, 0.5], ["O", "4i", 0.1721, 0, 0.2526], ["O", "4i", 0.213, 0, 0.6764]], "relaxed_in": "r²SCAN", "before_relaxation": {"source": "a calculated one from the Alexandria database", "space_group": "C2/m", "cell": {"a": 7.306, "b": 6.762, "c": 6.828, "beta": 96.71}, "sites": [["Au", "2a", 0, 0, 0], ["In", "4i", 0.4691, 0, 0.2395], ["Pu", "2c", 0, 0, 0.5], ["O", "4g", 0, 0.3018, 0], ["O", "4h", 0, 0.3019, 0.5], ["O", "4i", 0.1709, 0, 0.2538], ["O", "4i", 0.2136, 0, 0.6766]]}}, "values": {"formation_energy_eV_per_atom": -1.628, "energy_above_hull_meV_per_atom": 81, "cohesive_energy_eV_per_atom": 4.48, "band_gap_eV": 0.77, "gap_is_direct": false, "least_direct_gap_eV": 0.8, "density_g_per_cm3": 8.24, "volume_Å3_per_atom": 13.41, "magnetic_order": "antiferromagnetic", "kind_of_order_is_decided_in_this_method": true, "net_moment_μB_per_formula_unit": 0.0, "formation_energy_with_spin_orbit_eV_per_atom": -1.683, "band_gap_with_spin_orbit_eV": 0.75, "dimensions_of_bonding": 3, "is_polar": false, "nearest_neighbours_Å": {"Pu–O": 1.82, "Au–O": 1.98, "In–O": 2.12}, "neighbours": {"Au": "6 O (2 at 1.98, 2 at 2.01 and 2 at 2.82 Å) [AuO₄ square]", "In": "6 O at 2.12 to 2.29 Å [InO₆ octahedron, angles 74 to 104°]", "Pu": "6 O (2 at 1.82, 2 at 2.02 and 2 at 2.20 Å) [PuO₆ octahedron, uneven bonds]", "O1": "1 Au at 2.01 Å and 2 In at 2.12 Å", "O2": "1 Pu at 2.02 Å and 2 In at 2.19 Å", "O3": "1 Au at 1.98 Å, 1 In at 2.15 Å and 1 Pu at 2.20 Å", "O4": "1 Pu at 1.82 Å, 1 In at 2.29 Å and 1 Au at 2.82 Å"}, "shortest_distances_of_other_pairs_Å": {"In–In": 3.31, "Au–Pu": 3.38, "Au–In": 3.55, "In–Pu": 3.77}, "lowest_mixture_of_other_formulas": [{"formula": "In2O3", "space_group": "Ia-3", "share_of_atoms": 0.347, "formation_energy_eV_per_atom": -1.851, "structure_is_from": "the Materials Project"}, {"formula": "Au3InO6", "space_group": "C2/m", "share_of_atoms": 0.278, "formation_energy_eV_per_atom": -0.602, "structure_is_from": "our own calculations"}, {"formula": "PuO2", "space_group": "Fm-3m", "share_of_atoms": 0.25, "formation_energy_eV_per_atom": -3.581, "structure_is_from": "the Materials Project"}, {"formula": "O2", "space_group": "C2/m", "share_of_atoms": 0.125, "formation_energy_eV_per_atom": -0.028, "structure_is_from": "the Materials Project"}], "energy_above_that_mixture_meV_per_atom": 81}, "notes_on_the_results": {"notes": ["Through its 6 O, Au shares edges with 2 Pu, and corners with 8 In. Through its 6 O, In shares edges with 2 In, and corners with 4 Au and 4 Pu. Through its 6 O, Pu shares edges with 2 Au, and corners with 8 In.", "The formation energy is relative to fcc Au, tetragonal In, distorted δ-Pu (not its usual form, antiferromagnetic in r²SCAN, unlike the real metal) and O₂ molecules.", "Spin–orbit coupling changes the gap by at most a third, and on average narrows the direct gaps by under a third of the least one, so the bands are taken not to be inverted by it."]}, "run_times": {"relaxation_and_ground_state": ["The learned potential PET-OMat, first guess at the structure, which DFT may not use (12 atoms): 6 s on 4 vCPUs (AMD EPYC).", "r²SCAN single point, 4 runs (12 atoms): from 34 s (128 k-points, light settings) to 91 s (144 k-points, spin-polarised, light settings) on 4 vCPUs (Intel Xeon), summing to 4.1 min.", "r²SCAN single point, 13 runs (spin-polarised): from 23 s (24 atoms, 64 k-points, light settings) to 2.0 min (24 atoms, 128 k-points) on 16 vCPUs, summing to 11 min.", "r²SCAN relaxation (12 atoms, 128 k-points, spin-polarised, 6 steps): 64 s on 16 vCPUs (Intel Xeon).", "r²SCAN single point with band energies, 4 runs (24 atoms, spin-polarised): from 66 s (40 k-points, bands at 13 k-points) to 3.7 min (128 k-points, bands at 226 k-points) on 16 vCPUs (Intel Xeon), summing to 11 min.", "r²SCAN+SOC single point with band energies, 2 runs (24 atoms, 40 k-points): 6.2 min (bands at 13 k-points) and 52 min (with a search for the band edges over many further k-points) on 16 vCPUs (Intel Xeon).", "Together these used 22 vCPU-hours."]}}